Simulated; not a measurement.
{"formula": "PbCuOsO5", "space_group": "C2/c", "property": "magnetic ground state among collinear orders", "method": {"name": "r²SCAN", "program": "dft", "known_error": "On oxides and halides that come out as metals without a U in our tests, it told rightly whether a magnet has a net moment or is an antiferromagnet in 25 of 44, and gave moments to 32 of 38 that have no magnetic order. Its competing phases and elements may have used any of our builds. Put on one zero, their energies agreed within 0.13 meV per atom in nine of ten, but about one magnetic run in fifty ended in another state."}, "notes": ["The moments are spins alone, and a site's is that within a sphere whose radius is about 0.4 of its atom's shortest bond.", "A label such as O1 counts that element's sites, in the structure's order.", "The values with spin–orbit coupling rest on a further run, with no atom moved and the spins started along c. All the others leave it out.", "r²SCAN binds monovalent Cu in oxides too weakly against divalent Cu and the metal, by about 0.1 eV for each Cu atom in our test against measurement. So it makes Cu₂O unstable against CuO and Cu, though the real one is stable.", "Without a U, r²SCAN can turn an insulating oxide or halide with moments into a metal.", "r²SCAN can give a metal moments that are too large, or that the real one lacks, and can choose the wrong order."], "caution": "Some of these results are doubtful; see the notes after them.", "values": {"magnetic_order": "antiferromagnetic", "kind_of_order_is_decided_in_this_method": true, "net_moment_μB_per_formula_unit": 0.0, "site_moments_μB": {"Cu": [0.19, -0.19], "Os": [0.26, -0.26], "O1": [0.05, -0.05], "O2": [0.09, -0.09]}, "with_spin_orbit": {"sizes_of_spin_moments_μB": {"Cu": 0.18, "Os": 0.23}}, "without_it_on_the_same_k_points": {"sizes_of_spin_moments_μB": {"Cu": 0.18, "Os": 0.26}}, "list_of_orders": [{"order": "the ground state's order (spins opposed in none of the Cu–Os pairs at 3.44 Å, all at 3.59 Å, none of the Os–Os pairs at 3.69 Å and all at 5.83 Å)", "energy_meV_per_magnetic_atom": -3.4}, {"order": "spins opposed in all of the Os–Os pairs at 3.69 Å and all at 5.83 Å (no moment on Cu)", "energy_meV_per_magnetic_atom": -0.1}, {"order": "parallel spins (no moment on Cu)", "energy_meV_per_magnetic_atom": 0}, {"order": "spins opposed in half of the Cu–Os pairs at 3.44 Å, all at 3.59 Å, all of the Os–Os pairs at 3.69 Å and half at 5.83 Å", "energy_meV_per_magnetic_atom": 1.0}]}, "structure": {"cell": {"a": 6.895, "b": 9.407, "c": 7.38, "beta": 116.16}, "sites": [["Pb", "4e", 0, 0.3184, 0.25], ["Cu", "4e", 0, 0.6905, 0.25], ["Os", "4a", 0, 0, 0], ["O", "4e", 0, 0.0612, 0.25], ["O", "8f", 0.0905, 0.1934, 0.5879], ["O", "8f", 0.2151, 0.4498, 0.9038]], "relaxed_in": "r²SCAN", "starting_structure": "a calculated one from the Alexandria database"}, "ground_state": {"method": "r²SCAN", "program": "dft", "energy_above_hull_meV_per_atom": 33}, "notes_on_the_results": {"notes": ["By their coarse meshes of k-points, the list's energies can be several meV off.", "Spins are parallel out to 3.45 Å, and opposed in all of the Cu–Os pairs at 3.59 Å and in none of the Os–Os pairs at 3.69 Å. The spins form alternating (100) layers, 3.1 Å apart. The pairs that O bridges at over 140° are Cu–O–Os at 3.59 Å (145°), all opposed; and Os–O–Os at 3.69 Å (145°), all parallel.", "This is the lowest state found from ten collinear starts. The list's distances and energies, per Cu or Os atom, are from rougher runs with fewer k-points, on the structure relaxed from parallel spins. With the two compared states relaxed and with the full k-points, this state lies 4.1 meV per Cu or Os atom below parallel spins. The list leaves out further states, from +4.4 up.", "Spin–orbit coupling takes the ground state's density of states at the Fermi level from 0.10 to 0.16 per eV per atom."]}}